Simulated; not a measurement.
{"formula": "CeNi2Sb2", "space_group": "P4/nmm", "property": "a calculation that gave no result", "of": {"calculation": "magnetocrystalline anisotropy", "settings": {"functional": "r2SCAN", "self-consistent": false}}, "method": {"name": "magnetocrystalline anisotropy, for the crystal as relaxed in r²SCAN", "program": "dft"}, "notes": ["The remaining notes are on the crystal's structure and ground state.", "r²SCAN leaves the 4f electron of trivalent Ce at the Fermi level, which can make an insulator a metal. A partly filled 4f shell has several states in r²SCAN, and a calculation can end in one that is up to 0.1 eV per atom above the lowest.", "r²SCAN can give a metal moments that are too large, or that the real one lacks, and can choose the wrong order."], "caution": "The crystal's structure or ground state is in some doubt; see the notes after the results.", "structure": {"origin_choice": 2, "cell": {"a": 4.48, "c": 9.905}, "sites": [["Ce", "2c", 0.25, 0.25, 0.2387], ["Ni", "2a", 0.75, 0.25, 0], ["Ni", "2c", 0.25, 0.25, 0.6206], ["Sb", "2b", 0.75, 0.25, 0.5], ["Sb", "2c", 0.25, 0.25, 0.8733]], "relaxed_in": "r²SCAN", "starting_structure": "a calculated one from the Materials Project"}, "ground_state": {"method": "r²SCAN", "program": "dft", "energy_above_hull_meV_per_atom": 0, "magnetic_order": "antiferromagnetic", "kind_of_order_is_decided_in_this_method": false}, "notes_on_the_results": {"notes": ["The anisotropy is not settled, since the spins' response to spin–orbit coupling could not be solved.", "The remaining notes are on the crystal's structure and ground state.", "The magnetic order is undecided, since the lowest states are too close to rank with confidence.", "In its magnetic order, a distortion strains the crystal by up to 0.5% and shifts atoms by up to 0.02 Å, which is averaged out in the structure that is given."]}, "run_times": {"this_calculation": ["r²SCAN single point with force-theorem magnetic anisotropy, stopped by an error (20 atoms, 108 k-points, spin-polarised): 3.4 min on 16 vCPUs (AMD EPYC)."]}}